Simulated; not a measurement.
{"series": "dissociative adsorption, as the face changes (reaction: H₂S(g) → SH* + H*; crystal: Si; cover of the other sites: none)", "what_changes": "the face", "about": "These values are gathered from the members' own records, and the series may have further members that aren't given here. A pair of members is compared in the methods that have both. The methods disagree on it if two put it in opposite orders, each by more than any stated margin, and it's otherwise too close to tell if one is within that margin. Signs are counted likewise. A percentage is null where the mean size is within the margin. Agreement between methods doesn't show that they're right.", "quantities": [{"quantity": "the barrier from the lowest earlier minimum on the surface to the saddle, in eV", "methods_and_checks": ["Plane-wave PAW DFT on slabs in the DFT code, with no zero-point terms. A learned potential proposed the structures, r²SCAN+rVV10 converged them, and any other method is a single point on those. This sort of step missed our check against measurements. Against 3 measured activation energies of hydrides' and HCl's sticking on Si(001) and Ge(001), with zero-point terms added and the lowest of our mechanisms for each, r²SCAN+rVV10 was off by 0.33 eV on average (98% of their mean size), and too low in each. On the same structures the error was 0.26 eV (77%) in HSE06-D3(BJ), 0.21 eV (62%) in rev-vdW-DF2, 0.19 eV (57%) in RPBE. An apparent activation energy of sticking is only a rough measure of the saddle's energy from the gas. RPBE has no dispersion term, so can put a state that dispersion binds, as it does a large adsorbed molecule, far too high. The methods' agreement is therefore also counted without it."], "members": [{"member": "(001)-2×1, at the two atoms of one dimer (bare Si and bare Si)", "r²SCAN+rVV10": 0.2, "HSE06-D3(BJ)": 0.24, "rev-vdW-DF2": 0.2, "RPBE": 0.18}, {"member": "(111)-2×2 with adatoms, at an adatom and the nearest rest atom (bare Si and bare Si)", "r²SCAN+rVV10": 0.01, "HSE06-D3(BJ)": 0.01, "rev-vdW-DF2": 0.01, "RPBE": 0.05}], "agreement": {"margin": 0.03, "all methods but RPBE": {"on_each_member's_sign": {"agree": 1, "disagree": 0, "too_close_to_tell": 1}, "on_each_pair's_order": {"agree": 1, "disagree": 0}}, "all methods": {"on_each_member's_sign": {"agree": 1, "disagree": 0, "too_close_to_tell": 1}, "on_each_pair's_order": {"agree": 1, "disagree": 0}}, "HSE06-D3(BJ) against r²SCAN+rVV10": {"on_each_member's_sign": {"agree": 1, "disagree": 0, "too_close_to_tell": 1}, "on_each_pair's_order": {"agree": 1, "disagree": 0}, "mean_difference": 0.02, "mean_absolute_difference_as_percent_of_the_mean_size": 19.0, "mean_absolute_difference_in_changes_between_members_as_percent_of_their_mean_size": 21.1}, "rev-vdW-DF2 against r²SCAN+rVV10": {"on_each_member's_sign": {"agree": 1, "disagree": 0, "too_close_to_tell": 1}, "on_each_pair's_order": {"agree": 1, "disagree": 0}, "mean_difference": 0.0, "mean_absolute_difference_as_percent_of_the_mean_size": 0.0, "mean_absolute_difference_in_changes_between_members_as_percent_of_their_mean_size": 0.0}, "RPBE against r²SCAN+rVV10": {"on_each_member's_sign": {"agree": 1, "disagree": 0, "too_close_to_tell": 1}, "on_each_pair's_order": {"agree": 1, "disagree": 0}, "mean_difference": 0.01, "mean_absolute_difference_as_percent_of_the_mean_size": 28.6, "mean_absolute_difference_in_changes_between_members_as_percent_of_their_mean_size": 31.6}}}, {"quantity": "the largest rise on the whole way from the reactants to the products, any desorption included, in eV", "methods_and_checks": ["Plane-wave PAW DFT on slabs in the DFT code, with no zero-point terms. A learned potential proposed the structures, r²SCAN+rVV10 converged them, and any other method is a single point on those. This sort of step missed our check against measurements. Against 3 measured activation energies of hydrides' and HCl's sticking on Si(001) and Ge(001), with zero-point terms added and the lowest of our mechanisms for each, r²SCAN+rVV10 was off by 0.33 eV on average (98% of their mean size), and too low in each. On the same structures the error was 0.26 eV (77%) in HSE06-D3(BJ), 0.21 eV (62%) in rev-vdW-DF2, 0.19 eV (57%) in RPBE. An apparent activation energy of sticking is only a rough measure of the saddle's energy from the gas. RPBE has no dispersion term, so can put a state that dispersion binds, as it does a large adsorbed molecule, far too high. The methods' agreement is therefore also counted without it."], "members": [{"member": "(001)-2×1, at the two atoms of one dimer (bare Si and bare Si)", "r²SCAN+rVV10": 0.2, "HSE06-D3(BJ)": 0.24, "rev-vdW-DF2": 0.2, "RPBE": 0.18}, {"member": "(111)-2×2 with adatoms, at an adatom and the nearest rest atom (bare Si and bare Si)", "r²SCAN+rVV10": 0.01, "HSE06-D3(BJ)": 0.01, "rev-vdW-DF2": 0.01, "RPBE": 0.05}], "agreement": {"margin": 0.03, "all methods but RPBE": {"on_each_member's_sign": {"agree": 1, "disagree": 0, "too_close_to_tell": 1}, "on_each_pair's_order": {"agree": 1, "disagree": 0}}, "all methods": {"on_each_member's_sign": {"agree": 1, "disagree": 0, "too_close_to_tell": 1}, "on_each_pair's_order": {"agree": 1, "disagree": 0}}, "HSE06-D3(BJ) against r²SCAN+rVV10": {"on_each_member's_sign": {"agree": 1, "disagree": 0, "too_close_to_tell": 1}, "on_each_pair's_order": {"agree": 1, "disagree": 0}, "mean_difference": 0.02, "mean_absolute_difference_as_percent_of_the_mean_size": 19.0, "mean_absolute_difference_in_changes_between_members_as_percent_of_their_mean_size": 21.1}, "rev-vdW-DF2 against r²SCAN+rVV10": {"on_each_member's_sign": {"agree": 1, "disagree": 0, "too_close_to_tell": 1}, "on_each_pair's_order": {"agree": 1, "disagree": 0}, "mean_difference": 0.0, "mean_absolute_difference_as_percent_of_the_mean_size": 0.0, "mean_absolute_difference_in_changes_between_members_as_percent_of_their_mean_size": 0.0}, "RPBE against r²SCAN+rVV10": {"on_each_member's_sign": {"agree": 1, "disagree": 0, "too_close_to_tell": 1}, "on_each_pair's_order": {"agree": 1, "disagree": 0}, "mean_difference": 0.01, "mean_absolute_difference_as_percent_of_the_mean_size": 28.6, "mean_absolute_difference_in_changes_between_members_as_percent_of_their_mean_size": 31.6}}}, {"quantity": "the saddle's energy from the gas, in eV", "methods_and_checks": ["Plane-wave PAW DFT on slabs in the DFT code, with no zero-point terms. A learned potential proposed the structures, r²SCAN+rVV10 converged them, and any other method is a single point on those. This sort of step missed our check against measurements. Against 3 measured activation energies of hydrides' and HCl's sticking on Si(001) and Ge(001), with zero-point terms added and the lowest of our mechanisms for each, r²SCAN+rVV10 was off by 0.33 eV on average (98% of their mean size), and too low in each. On the same structures the error was 0.26 eV (77%) in HSE06-D3(BJ), 0.21 eV (62%) in rev-vdW-DF2, 0.19 eV (57%) in RPBE. An apparent activation energy of sticking is only a rough measure of the saddle's energy from the gas. RPBE has no dispersion term, so can put a state that dispersion binds, as it does a large adsorbed molecule, far too high. The methods' agreement is therefore also counted without it."], "members": [{"member": "(001)-2×1, at the two atoms of one dimer (bare Si and bare Si)", "r²SCAN+rVV10": -0.81, "HSE06-D3(BJ)": -0.85, "rev-vdW-DF2": -0.72, "RPBE": -0.32}, {"member": "(111)-2×2 with adatoms, at an adatom and the nearest rest atom (bare Si and bare Si)", "r²SCAN+rVV10": -0.37, "HSE06-D3(BJ)": -0.47, "rev-vdW-DF2": -0.35, "RPBE": -0.02}], "agreement": {"margin": 0.03, "all methods but RPBE": {"on_each_member's_sign": {"agree": 2, "disagree": 0}, "on_each_pair's_order": {"agree": 1, "disagree": 0}}, "all methods": {"on_each_member's_sign": {"agree": 1, "disagree": 0, "too_close_to_tell": 1}, "on_each_pair's_order": {"agree": 1, "disagree": 0}}, "HSE06-D3(BJ) against r²SCAN+rVV10": {"on_each_member's_sign": {"agree": 2, "disagree": 0}, "on_each_pair's_order": {"agree": 1, "disagree": 0}, "mean_difference": -0.07, "mean_absolute_difference_as_percent_of_the_mean_size": 11.9, "mean_absolute_difference_in_changes_between_members_as_percent_of_their_mean_size": 13.6}, "rev-vdW-DF2 against r²SCAN+rVV10": {"on_each_member's_sign": {"agree": 2, "disagree": 0}, "on_each_pair's_order": {"agree": 1, "disagree": 0}, "mean_difference": 0.055, "mean_absolute_difference_as_percent_of_the_mean_size": 9.3, "mean_absolute_difference_in_changes_between_members_as_percent_of_their_mean_size": 15.9}, "RPBE against r²SCAN+rVV10": {"on_each_member's_sign": {"agree": 1, "disagree": 0, "too_close_to_tell": 1}, "on_each_pair's_order": {"agree": 1, "disagree": 0}, "mean_difference": 0.42, "mean_absolute_difference_as_percent_of_the_mean_size": 71.2, "mean_absolute_difference_in_changes_between_members_as_percent_of_their_mean_size": 31.8}}}, {"quantity": "the adsorption energy, in eV", "methods_and_checks": ["Plane-wave PAW DFT on slabs in the DFT code, with no zero-point terms. A learned potential proposed the structures, r²SCAN+rVV10 converged them, and any other method is a single point on those. This sort of step missed our check against measurements. Against 3 measured activation energies of hydrides' and HCl's sticking on Si(001) and Ge(001), with zero-point terms added and the lowest of our mechanisms for each, r²SCAN+rVV10 was off by 0.33 eV on average (98% of their mean size), and too low in each. On the same structures the error was 0.26 eV (77%) in HSE06-D3(BJ), 0.21 eV (62%) in rev-vdW-DF2, 0.19 eV (57%) in RPBE. An apparent activation energy of sticking is only a rough measure of the saddle's energy from the gas. RPBE has no dispersion term, so can put a state that dispersion binds, as it does a large adsorbed molecule, far too high. The methods' agreement is therefore also counted without it."], "members": [{"member": "(001)-2×1, at the two atoms of one dimer (bare Si and bare Si)", "r²SCAN+rVV10": -1.01, "HSE06-D3(BJ)": -1.09, "rev-vdW-DF2": -0.93, "RPBE": -0.5}, {"member": "(111)-2×2 with adatoms, at an adatom and the nearest rest atom (bare Si and bare Si)", "r²SCAN+rVV10": -0.38, "HSE06-D3(BJ)": -0.48, "rev-vdW-DF2": -0.36, "RPBE": -0.07}], "agreement": {"margin": 0.03, "all methods but RPBE": {"on_each_member's_sign": {"agree": 2, "disagree": 0}, "on_each_pair's_order": {"agree": 1, "disagree": 0}}, "all methods": {"on_each_member's_sign": {"agree": 2, "disagree": 0}, "on_each_pair's_order": {"agree": 1, "disagree": 0}}, "HSE06-D3(BJ) against r²SCAN+rVV10": {"on_each_member's_sign": {"agree": 2, "disagree": 0}, "on_each_pair's_order": {"agree": 1, "disagree": 0}, "mean_difference": -0.09, "mean_absolute_difference_as_percent_of_the_mean_size": 12.9, "mean_absolute_difference_in_changes_between_members_as_percent_of_their_mean_size": 3.2}, "rev-vdW-DF2 against r²SCAN+rVV10": {"on_each_member's_sign": {"agree": 2, "disagree": 0}, "on_each_pair's_order": {"agree": 1, "disagree": 0}, "mean_difference": 0.05, "mean_absolute_difference_as_percent_of_the_mean_size": 7.2, "mean_absolute_difference_in_changes_between_members_as_percent_of_their_mean_size": 9.5}, "RPBE against r²SCAN+rVV10": {"on_each_member's_sign": {"agree": 2, "disagree": 0}, "on_each_pair's_order": {"agree": 1, "disagree": 0}, "mean_difference": 0.41, "mean_absolute_difference_as_percent_of_the_mean_size": 59.0, "mean_absolute_difference_in_changes_between_members_as_percent_of_their_mean_size": 31.7}}}, {"quantity": "the reaction energy, in eV", "methods_and_checks": ["Plane-wave PAW DFT on slabs in the DFT code, with no zero-point terms. A learned potential proposed the structures, r²SCAN+rVV10 converged them, and any other method is a single point on those. This sort of step missed our check against measurements. Against 3 measured activation energies of hydrides' and HCl's sticking on Si(001) and Ge(001), with zero-point terms added and the lowest of our mechanisms for each, r²SCAN+rVV10 was off by 0.33 eV on average (98% of their mean size), and too low in each. On the same structures the error was 0.26 eV (77%) in HSE06-D3(BJ), 0.21 eV (62%) in rev-vdW-DF2, 0.19 eV (57%) in RPBE. An apparent activation energy of sticking is only a rough measure of the saddle's energy from the gas. RPBE has no dispersion term, so can put a state that dispersion binds, as it does a large adsorbed molecule, far too high. The methods' agreement is therefore also counted without it."], "members": [{"member": "(001)-2×1, at the two atoms of one dimer (bare Si and bare Si)", "r²SCAN+rVV10": -2.66, "HSE06-D3(BJ)": -2.65, "rev-vdW-DF2": -2.41, "RPBE": -2.02}, {"member": "(111)-2×2 with adatoms, at an adatom and the nearest rest atom (bare Si and bare Si)", "r²SCAN+rVV10": -2.33, "HSE06-D3(BJ)": -2.43, "rev-vdW-DF2": -2.08, "RPBE": -1.87}], "agreement": {"margin": 0.03, "all methods but RPBE": {"on_each_member's_sign": {"agree": 2, "disagree": 0}, "on_each_pair's_order": {"agree": 1, "disagree": 0}}, "all methods": {"on_each_member's_sign": {"agree": 2, "disagree": 0}, "on_each_pair's_order": {"agree": 1, "disagree": 0}}, "HSE06-D3(BJ) against r²SCAN+rVV10": {"on_each_member's_sign": {"agree": 2, "disagree": 0}, "on_each_pair's_order": {"agree": 1, "disagree": 0}, "mean_difference": -0.045, "mean_absolute_difference_as_percent_of_the_mean_size": 2.2, "mean_absolute_difference_in_changes_between_members_as_percent_of_their_mean_size": 33.3}, "rev-vdW-DF2 against r²SCAN+rVV10": {"on_each_member's_sign": {"agree": 2, "disagree": 0}, "on_each_pair's_order": {"agree": 1, "disagree": 0}, "mean_difference": 0.25, "mean_absolute_difference_as_percent_of_the_mean_size": 10.0, "mean_absolute_difference_in_changes_between_members_as_percent_of_their_mean_size": 0.0}, "RPBE against r²SCAN+rVV10": {"on_each_member's_sign": {"agree": 2, "disagree": 0}, "on_each_pair's_order": {"agree": 1, "disagree": 0}, "mean_difference": 0.55, "mean_absolute_difference_as_percent_of_the_mean_size": 22.0, "mean_absolute_difference_in_changes_between_members_as_percent_of_their_mean_size": 54.5}}}]}